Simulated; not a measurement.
{"material": "amorphous Al₀.₅Zr₀.₅O₁.₀₇N₀.₄₆ on GaN", "family": "amorphous insulators on GaN and silicon carbide", "design": {"channel": "GaN", "host": "Zr", "guest": "Al", "share": 0.5, "nitrogen": 0.3}, "what": "one periodic stack of amorphous Al₀.₅Zr₀.₅O₁.₀₇N₀.₄₆ and GaN(0001), with two interfaces", "formula": "Al24Ga120Zr24H18N144O57", "method": "Quenched from the melt with the learned potential PET-MAD, and partly relaxed in r²SCAN with the channel's inner planes held. The barriers use this stack's line-up, HSE06 edges for the channel, and dielectric-dependent PBE0 edges for the vibrating glass. The channel is two mirrored halves, whose backs are capped with hydrogen and face each other across a gap.", "check_against_measurements": {"summary": "Barriers for holes were compared with 18 photoemission values from three groups, mostly of simple oxides on GaN. A change of insulator within one group's values was 0.63 eV off, against 1.03 eV for predicting no change, but among the metal oxides alone it was hardly better than predicting no change. Barriers for electrons failed the same check (1.6 eV off, no better than no change), and oxynitrides, the interface's own dipole and the other properties are unchecked.", "properties": {"barrier for holes": {"bar": "missed, with an error in a change of 0.63 eV, where 0.5 was allowed and predicting no change gives 1.03", "least_change_taken_as_resolved": "0.65 eV"}}, "failed": {"barrier for electrons": "an error in a change of 1.63 eV, against a bar of 0.50 and 1.60 for predicting no change"}}, "known_limit": "Against 12 measured cases on GaN and SiC, ten of this method's conduction edges were within about 0.8 eV, as often high as low. MgO's was about 3 eV too low, and that of an oxide of Al and Ti 1.5 eV too high. So a change in the barrier for electrons between insulators was no better than predicting none.", "caveats": ["By our own rule, a cell is partly crystallised if its cations' strongest Bragg peak is over half a perfect crystal's. Glassy ones have 0.15 to 0.4 of it, and some lie between.", "The hybrid's gaps of these glasses can miss those of real films by about 2 eV either way. Silica's is 9.9 eV against a measured 8.9 (Afanas'ev and Stesmans, 2000), and MgO's barriers on GaN are 2.3 eV for holes and 0.1 for electrons, against a measured 1.2 and 2.8 (Supardan and colleagues, 2019)."], "against_photoemission": "This very pair wasn't compared. In the check's Al₂O₃ on GaN, the insulator's conduction edge over the channel's valence edge is 0.13 eV above the median of 3 series of measurements (whose values span 0.8 eV), and the barrier for holes is within 0.1 eV of the median of 2 series of measurements (whose values span 0.8 eV). In the check's Al₀.₆₄Ti₀.₃₆O₁.₆₈ on GaN, the insulator's conduction edge over the channel's valence edge is 1.55 eV above one group's measured value, and the barrier for holes is 0.66 eV above one group's measured value. In the check's ZrO₂ on GaN, the insulator's conduction edge over the channel's valence edge is 0.32 eV below one group's measured value, and the barrier for holes is 0.75 eV above one group's measured value. Nitrogen moves the valence edge, and this design may miss by another amount.", "quench_ps": 13.8, "partly_crystallised": false, "strongest_bragg_peak_of_the_cations": 0.164, "barriers_ev": {"electrons": 1.503, "holes": -0.261}, "r2scan_gap_at_one_k_point_ev": 1.748, "largest_force_left_ev_angstrom": 0.113, "structure_from_learned_potential": {"lattice_angstrom": [[9.567, 5.524, 0.0], [-9.567, 5.524, 0.0], [0.0, 0.0, 46.466]], "sites_fractional": [["Ga", 0.0012, 0.5034, 0.597], ["Ga", 0.165, 0.838, 0.6033], ["Ga", 0.0011, 0.0085, 0.6045], ["Ga", 0.1683, 0.3361, 0.6023], ["Ga", 0.3359, 0.6718, 0.6033], ["Ga", 0.3386, 0.1689, 0.6037], ["Ga", 0.4982, 0.5034, 0.604], ["Ga", 0.6691, 0.8403, 0.6002], ["Ga", 0.5005, 0.0029, 0.6032], ["Ga", 0.6707, 0.3411, 0.606], ["Ga", 0.8377, 0.6792, 0.6051], ["Ga", 0.836, 0.1779, 0.6097], ["N", 0.169, 0.67, 0.5898], ["N", 0.3353, 0.0012, 0.5886], ["N", 0.1697, 0.1697, 0.5905], ["N", 0.3334, 0.5042, 0.5898], ["N", 0.4992, 0.8366, 0.5889], ["N", 0.5053, 0.3412, 0.5902], ["N", 0.6662, 0.6686, 0.5902], ["N", 0.8367, 0.0126, 0.5906], ["N", 0.6695, 0.1726, 0.5922], ["N", 0.8368, 0.5096, 0.5903], ["N", 1.0, 0.8424, 0.5896], ["N", 0.0007, 0.3359, 0.5896], ["Ga", 0.1685, 0.6685, 0.5471], ["Ga", 0.3341, 0.0005, 0.5475], ["Ga", 0.1671, 0.166, 0.5481], ["Ga", 0.3338, 0.5005, 0.5477], ["Ga", 0.4995, 0.834, 0.5472], ["Ga", 0.5007, 0.3343, 0.5483], ["Ga", 0.6666, 0.6662, 0.5479], ["Ga", 0.835, 0.0032, 0.5483], ["Ga", 0.6678, 0.1677, 0.5492], ["Ga", 0.8317, 0.5011, 0.5476], ["Ga", 0.0001, 0.8348, 0.5479], ["Ga", 0.9991, 0.3314, 0.5473], ["N", 0.0, 0.5, 0.5342], ["N", 0.1667, 0.8333, 0.5342], ["N", 0.0, 0.0, 0.5342], ["N", 0.1667, 0.3333, 0.5342], ["N", 0.3333, 0.6667, 0.5342], ["N", 0.3333, 0.1667, 0.5342], ["N", 0.5, 0.5, 0.5342], ["N", 0.6667, 0.8333, 0.5342], ["N", 0.5, 0.0, 0.5342], ["N", 0.6667, 0.3333, 0.5342], ["N", 0.8333, 0.6667, 0.5342], ["N", 0.8333, 0.1667, 0.5342], ["Ga", 0.0, 0.5, 0.492], ["Ga", 0.1667, 0.8333, 0.492], ["Ga", 0.0, 0.0, 0.492], ["Ga", 0.1667, 0.3333, 0.492], ["Ga", 0.3333, 0.6667, 0.492], ["Ga", 0.3333, 0.1667, 0.492], ["Ga", 0.5, 0.5, 0.492], ["Ga", 0.6667, 0.8333, 0.492], ["Ga", 0.5, 0.0, 0.492], ["Ga", 0.6667, 0.3333, 0.492], ["Ga", 0.8333, 0.6667, 0.492], ["Ga", 0.8333, 0.1667, 0.492], ["N", 0.1667, 0.6667, 0.4783], ["N", 0.3333, 1.0, 0.4783], ["N", 0.1667, 0.1667, 0.4783], ["N", 0.3333, 0.5, 0.4783], ["N", 0.5, 0.8333, 0.4783], ["N", 0.5, 0.3333, 0.4783], ["N", 0.6667, 0.6667, 0.4783], ["N", 0.8333, 1.0, 0.4783], ["N", 0.6667, 0.1667, 0.4783], ["N", 0.8333, 0.5, 0.4783], ["N", 0.0, 0.8333, 0.4783], ["N", 1.0, 0.3333, 0.4783], ["Ga", 0.1667, 0.6667, 0.4362], ["Ga", 0.3333, 1.0, 0.4362], ["Ga", 0.1667, 0.1667, 0.4362], ["Ga", 0.3333, 0.5, 0.4362], ["Ga", 0.5, 0.8333, 0.4362], ["Ga", 0.5, 0.3333, 0.4362], ["Ga", 0.6667, 0.6667, 0.4362], ["Ga", 0.8333, 1.0, 0.4362], ["Ga", 0.6667, 0.1667, 0.4362], ["Ga", 0.8333, 0.5, 0.4362], ["Ga", 0.0, 0.8333, 0.4362], ["Ga", 1.0, 0.3333, 0.4362], ["N", 0.0, 0.5, 0.4224], ["N", 0.1667, 0.8333, 0.4224], ["N", 0.0, 0.0, 0.4224], ["N", 0.1667, 0.3333, 0.4224], ["N", 0.3333, 0.6667, 0.4224], ["N", 0.3333, 0.1667, 0.4224], ["N", 0.5, 0.5, 0.4224], ["N", 0.6667, 0.8333, 0.4224], ["N", 0.5, 0.0, 0.4224], ["N", 0.6667, 0.3333, 0.4224], ["N", 0.8333, 0.6667, 0.4224], ["N", 0.8333, 0.1667, 0.4224], ["Ga", 0.0, 0.5, 0.3803], ["Ga", 0.1667, 0.8333, 0.3803], ["Ga", 0.0, 0.0, 0.3803], ["Ga", 0.1667, 0.3333, 0.3803], ["Ga", 0.3333, 0.6667, 0.3803], ["Ga", 0.3333, 0.1667, 0.3803], ["Ga", 0.5, 0.5, 0.3803], ["Ga", 0.6667, 0.8333, 0.3803], ["Ga", 0.5, 0.0, 0.3803], ["Ga", 0.6667, 0.3333, 0.3803], ["Ga", 0.8333, 0.6667, 0.3803], ["Ga", 0.8333, 0.1667, 0.3803], ["N", 0.1667, 0.6667, 0.3665], ["N", 0.3333, 1.0, 0.3665], ["N", 0.1667, 0.1667, 0.3665], ["N", 0.3333, 0.5, 0.3665], ["N", 0.5, 0.8333, 0.3665], ["N", 0.5, 0.3333, 0.3665], ["N", 0.6667, 0.6667, 0.3665], ["N", 0.8333, 1.0, 0.3665], ["N", 0.6667, 0.1667, 0.3665], ["N", 0.8333, 0.5, 0.3665], ["N", 0.0, 0.8333, 0.3665], ["N", 1.0, 0.3333, 0.3665], ["H", 0.3333, 1.0, 0.3445], ["H", 0.1667, 0.1667, 0.3445], ["H", 0.3333, 0.5, 0.3445], ["H", 0.5, 0.8333, 0.3445], ["H", 0.6667, 0.6667, 0.3445], ["H", 0.6667, 0.1667, 0.3445], ["H", 0.8333, 0.5, 0.3445], ["H", 0.0, 0.8333, 0.3445], ["H", 1.0, 0.3333, 0.3445], ["Ga", 0.9992, 0.5008, 0.9978], ["Ga", 0.1622, 0.8326, 0.9996], ["Ga", 0.9958, 0.998, 0.0001], ["Ga", 0.1622, 0.33, 0.9973], ["Ga", 0.3306, 0.6637, 0.9967], ["Ga", 0.3343, 0.165, 0.9997], ["Ga", 0.499, 0.4989, 0.0069], ["Ga", 0.6618, 0.833, 0.997], ["Ga", 0.4945, 0.995, 0.0043], ["Ga", 0.6697, 0.3337, 0.0046], ["Ga", 0.8304, 0.6645, 0.0009], ["Ga", 0.8287, 0.1625, 0.9983], ["N", 0.1658, 0.6642, 0.013], ["N", 0.3272, 0.9986, 0.0153], ["N", 0.1658, 0.167, 0.0123], ["N", 0.3292, 0.4968, 0.0122], ["N", 0.4949, 0.8259, 0.0137], ["N", 0.4994, 0.3324, 0.015], ["N", 0.6642, 0.6679, 0.0135], ["N", 0.8292, 0.9968, 0.0133], ["N", 0.6645, 0.1622, 0.0154], ["N", 0.8367, 0.5014, 0.0149], ["N", 0.9966, 0.8335, 0.0139], ["N", 0.9986, 0.3323, 0.0123], ["Ga", 0.1667, 0.6663, 0.055], ["Ga", 0.3317, 0.9994, 0.0565], ["Ga", 0.1664, 0.1669, 0.0552], ["Ga", 0.3305, 0.5, 0.0559], ["Ga", 0.4994, 0.8311, 0.0556], ["Ga", 0.4994, 0.3317, 0.0573], ["Ga", 0.6682, 0.6691, 0.0563], ["Ga", 0.8326, 0.9998, 0.0553], ["Ga", 0.6675, 0.1656, 0.0568], ["Ga", 0.8357, 0.5012, 0.0564], ["Ga", 0.0005, 0.8341, 0.0558], ["Ga", 0.9998, 0.3335, 0.0548], ["N", 0.0, 0.5, 0.0697], ["N", 0.1667, 0.8333, 0.0697], ["N", 0.0, 0.0, 0.0697], ["N", 0.1667, 0.3333, 0.0697], ["N", 0.3333, 0.6667, 0.0697], ["N", 0.3333, 0.1667, 0.0697], ["N", 0.5, 0.5, 0.0697], ["N", 0.6667, 0.8333, 0.0697], ["N", 0.5, 0.0, 0.0697], ["N", 0.6667, 0.3333, 0.0697], ["N", 0.8333, 0.6667, 0.0697], ["N", 0.8333, 0.1667, 0.0697], ["Ga", 0.0, 0.5, 0.1118], ["Ga", 0.1667, 0.8333, 0.1118], ["Ga", 0.0, 0.0, 0.1118], ["Ga", 0.1667, 0.3333, 0.1118], ["Ga", 0.3333, 0.6667, 0.1118], ["Ga", 0.3333, 0.1667, 0.1118], ["Ga", 0.5, 0.5, 0.1118], ["Ga", 0.6667, 0.8333, 0.1118], ["Ga", 0.5, 0.0, 0.1118], ["Ga", 0.6667, 0.3333, 0.1118], ["Ga", 0.8333, 0.6667, 0.1118], ["Ga", 0.8333, 0.1667, 0.1118], ["N", 0.1667, 0.6667, 0.1256], ["N", 0.3333, 1.0, 0.1256], ["N", 0.1667, 0.1667, 0.1256], ["N", 0.3333, 0.5, 0.1256], ["N", 0.5, 0.8333, 0.1256], ["N", 0.5, 0.3333, 0.1256], ["N", 0.6667, 0.6667, 0.1256], ["N", 0.8333, 1.0, 0.1256], ["N", 0.6667, 0.1667, 0.1256], ["N", 0.8333, 0.5, 0.1256], ["N", 0.0, 0.8333, 0.1256], ["N", 1.0, 0.3333, 0.1256], ["Ga", 0.1667, 0.6667, 0.1677], ["Ga", 0.3333, 1.0, 0.1677], ["Ga", 0.1667, 0.1667, 0.1677], ["Ga", 0.3333, 0.5, 0.1677], ["Ga", 0.5, 0.8333, 0.1677], ["Ga", 0.5, 0.3333, 0.1677], ["Ga", 0.6667, 0.6667, 0.1677], ["Ga", 0.8333, 1.0, 0.1677], ["Ga", 0.6667, 0.1667, 0.1677], ["Ga", 0.8333, 0.5, 0.1677], ["Ga", 0.0, 0.8333, 0.1677], ["Ga", 1.0, 0.3333, 0.1677], ["N", 0.0, 0.5, 0.1815], ["N", 0.1667, 0.8333, 0.1815], ["N", 0.0, 0.0, 0.1815], ["N", 0.1667, 0.3333, 0.1815], ["N", 0.3333, 0.6667, 0.1815], ["N", 0.3333, 0.1667, 0.1815], ["N", 0.5, 0.5, 0.1815], ["N", 0.6667, 0.8333, 0.1815], ["N", 0.5, 0.0, 0.1815], ["N", 0.6667, 0.3333, 0.1815], ["N", 0.8333, 0.6667, 0.1815], ["N", 0.8333, 0.1667, 0.1815], ["Ga", 0.0, 0.5, 0.2236], ["Ga", 0.1667, 0.8333, 0.2236], ["Ga", 0.0, 0.0, 0.2236], ["Ga", 0.1667, 0.3333, 0.2236], ["Ga", 0.3333, 0.6667, 0.2236], ["Ga", 0.3333, 0.1667, 0.2236], ["Ga", 0.5, 0.5, 0.2236], ["Ga", 0.6667, 0.8333, 0.2236], ["Ga", 0.5, 0.0, 0.2236], ["Ga", 0.6667, 0.3333, 0.2236], ["Ga", 0.8333, 0.6667, 0.2236], ["Ga", 0.8333, 0.1667, 0.2236], ["N", 0.1667, 0.6667, 0.2374], ["N", 0.3333, 1.0, 0.2374], ["N", 0.1667, 0.1667, 0.2374], ["N", 0.3333, 0.5, 0.2374], ["N", 0.5, 0.8333, 0.2374], ["N", 0.5, 0.3333, 0.2374], ["N", 0.6667, 0.6667, 0.2374], ["N", 0.8333, 1.0, 0.2374], ["N", 0.6667, 0.1667, 0.2374], ["N", 0.8333, 0.5, 0.2374], ["N", 0.0, 0.8333, 0.2374], ["N", 1.0, 0.3333, 0.2374], ["H", 0.3333, 1.0, 0.2593], ["H", 0.1667, 0.1667, 0.2593], ["H", 0.3333, 0.5, 0.2593], ["H", 0.5, 0.8333, 0.2593], ["H", 0.6667, 0.6667, 0.2593], ["H", 0.6667, 0.1667, 0.2593], ["H", 0.8333, 0.5, 0.2593], ["H", 0.0, 0.8333, 0.2593], ["H", 1.0, 0.3333, 0.2593], ["Al", 0.1565, 0.4888, 0.942], ["Al", 0.0936, 0.6467, 0.8123], ["N", 0.218, 0.7533, 0.7814], ["O", 0.7544, 0.3027, 0.7033], ["O", 0.01, 0.2154, 0.8453], ["N", 0.199, 0.0493, 0.74], ["O", 0.0931, 0.6919, 0.8978], ["O", 0.8758, 0.4409, 0.8692], ["O", 0.4605, 0.1538, 0.9024], ["O", 0.1577, 0.0028, 0.9066], ["Al", 0.0513, 0.5408, 0.8782], ["Zr", 0.1852, 0.1502, 0.9376], ["O", 0.7036, 0.7707, 0.8498], ["Zr", 0.8274, 0.0094, 0.9366], ["O", 0.51, 0.3739, 0.7523], ["O", 0.5237, 0.0577, 0.7988], ["Zr", 0.3491, 0.6274, 0.8371], ["N", 0.3184, 0.6587, 0.9541], ["N", 0.6996, 0.3795, 0.6461], ["O", 0.8866, 0.7411, 0.903], ["O", 0.1716, 0.3416, 0.6427], ["Al", 0.1692, 0.8561, 0.754], ["O", 0.2416, 0.997, 0.7964], ["O", 0.4223, 0.2231, 0.8538], ["N", 0.3346, 0.3084, 0.7975], ["O", 0.3617, 0.6664, 0.6441], ["N", 0.6261, 0.6713, 0.7459], ["Zr", 0.6618, 0.3876, 0.7268], ["O", 0.4174, 0.8796, 0.9159], ["O", 0.9993, 0.0205, 0.9589], ["N", 0.9923, 0.4903, 0.9545], ["Al", 0.147, 0.3721, 0.7205], ["N", 0.9536, 0.5558, 0.6798], ["O", 0.0706, 0.0966, 0.7936], ["Zr", 0.5511, 0.7959, 0.7341], ["O", 0.0584, 0.1951, 0.6999], ["N", 0.8454, 0.7134, 0.6457], ["Al", 0.3171, 0.8286, 0.9478], ["O", 0.2623, 0.4761, 0.6939], ["N", 0.6529, 0.479, 0.8651], ["O", 0.9416, 0.4971, 0.7978], ["O", 0.6784, 0.3245, 0.9653], ["Zr", 0.8287, 0.0026, 0.8621], ["O", 0.7091, 0.8913, 0.8995], ["O", 0.1213, 0.4575, 0.9023], ["N", 0.8772, 0.2284, 0.6493], ["O", 0.6603, 0.8489, 0.6396], ["Zr", 0.8349, 0.0292, 0.7798], ["N", 0.8177, 0.164, 0.9575], ["O", 0.3772, 0.8312, 0.8304], ["Al", 0.5911, 0.0953, 0.7625], ["O", 0.9567, 0.1229, 0.8989], ["O", 0.9063, 0.9816, 0.7434], ["O", 0.5786, 0.8283, 0.6911], ["Al", 0.651, 0.1134, 0.8266], ["O", 0.699, 0.2921, 0.8294], ["Zr", 0.4586, 0.3925, 0.8334], ["Zr", 0.14, 0.3055, 0.8085], ["N", 0.9455, 0.8644, 0.7001], ["Zr", 0.808, 0.504, 0.8307], ["Al", 0.9872, 0.5603, 0.7196], ["Al", 0.2394, 0.1404, 0.7764], ["O", 0.7193, 0.2826, 0.9158], ["O", 0.433, 0.0256, 0.7439], ["Al", 0.0472, 0.0416, 0.7194], ["O", 0.6633, 0.5358, 0.8098], ["O", 0.469, 0.2412, 0.7027], ["O", 0.1425, 0.5824, 0.8448], ["Al", 0.3127, 0.4963, 0.6589], ["Zr", 0.5036, 0.3358, 0.6644], ["N", 0.0516, 0.4611, 0.7409], ["Zr", 0.646, 0.2798, 0.8759], ["Zr", 0.8361, 0.7603, 0.7453], ["N", 0.6547, 0.9733, 0.7586], ["N", 0.3558, 0.1827, 0.9589], ["O", 0.8302, 0.6524, 0.9621], ["Zr", 0.521, 0.1623, 0.9428], ["O", 0.9488, 0.2478, 0.7848], ["N", 0.1705, 0.8423, 0.6424], ["Al", 0.8221, 0.3363, 0.6686], ["Al", 0.3347, 0.9915, 0.6543], ["O", 0.8444, 0.5691, 0.7374], ["O", 0.1233, 0.742, 0.723], ["Zr", 0.0102, 0.8908, 0.8089], ["Al", 0.3534, 0.0807, 0.7188], ["Al", 0.348, 0.9168, 0.801], ["O", 0.17, 0.3396, 0.9554], ["N", 0.6178, 0.0753, 0.865], ["Al", 0.51, 0.8284, 0.6572], ["O", 0.4579, 0.4799, 0.6449], ["N", 0.6571, 0.8402, 0.9566], ["Al", 0.8255, 0.3258, 0.9466], ["O", 0.2861, 0.9603, 0.6904], ["O", 0.2306, 0.3432, 0.7496], ["Zr", 0.0582, 0.8383, 0.8754], ["N", 0.2879, 0.4162, 0.8476], ["O", 0.4277, 0.72, 0.8752], ["N", 0.9981, 0.7205, 0.8343], ["N", 0.8158, 0.8361, 0.7932], ["Zr", 0.9843, 0.6793, 0.9383], ["O", 0.7236, 0.2771, 0.761], ["O", 0.3665, 0.6384, 0.7478], ["O", 0.2645, 0.2528, 0.898], ["Zr", 0.0745, 0.7855, 0.6802], ["Al", 0.3101, 0.1213, 0.8827], ["Zr", 0.691, 0.6549, 0.8858], ["Al", 0.6732, 0.7033, 0.8136], ["Zr", 0.5134, 0.7484, 0.9251], ["O", 0.5368, 0.591, 0.9132], ["Al", 0.7941, 0.5523, 0.6658], ["O", 0.7585, 0.0361, 0.8227], ["O", 0.4897, 0.6208, 0.8085], ["Zr", 0.1331, 0.3032, 0.8793], ["Zr", 0.4285, 0.9111, 0.8726], ["Zr", 0.8197, 0.8571, 0.6659], ["O", 0.6608, 0.5083, 0.6916], ["Al", 0.2076, 0.5965, 0.7636], ["O", 0.9835, 0.9537, 0.8526], ["O", 0.2683, 0.9549, 0.8649], ["N", 0.3737, 0.163, 0.6424], ["O", 0.4763, 0.961, 0.644], ["Al", 0.022, 0.2046, 0.6614], ["O", 0.4615, 0.9827, 0.9649], ["O", 0.0051, 0.7985, 0.7704], ["N", 0.1557, 0.8198, 0.959], ["Al", 0.9072, 0.3692, 0.7697], ["O", 0.213, 0.5092, 0.7963], ["O", 0.9783, 0.0334, 0.6458], ["Zr", 0.4266, 0.4833, 0.7648]]}, "structure_after_r2scan": {"lattice_angstrom": [[9.567, 5.524, 0.0], [-9.567, 5.524, 0.0], [0.0, 0.0, 46.466]], "sites_fractional": [["Ga", 0.0022, 0.5021, 0.5978], ["Ga", 0.1654, 0.8361, 0.6035], ["Ga", 0.0019, 0.0068, 0.6047], ["Ga", 0.1687, 0.3345, 0.6024], ["Ga", 0.3373, 0.6702, 0.6036], ["Ga", 0.3395, 0.1668, 0.6043], ["Ga", 0.4987, 0.5008, 0.6042], ["Ga", 0.6703, 0.8388, 0.6001], ["Ga", 0.501, 0.0008, 0.6037], ["Ga", 0.6715, 0.3392, 0.6062], ["Ga", 0.8377, 0.677, 0.6056], ["Ga", 0.8368, 0.1754, 0.6097], ["N", 0.1703, 0.6683, 0.59], ["N", 0.3363, 0.9996, 0.5887], ["N", 0.1707, 0.1684, 0.5906], ["N", 0.3343, 0.5026, 0.5898], ["N", 0.5001, 0.835, 0.5889], ["N", 0.5056, 0.3392, 0.5902], ["N", 0.6664, 0.6667, 0.5903], ["N", 0.8379, 0.0108, 0.5904], ["N", 0.67, 0.1704, 0.5922], ["N", 0.838, 0.5086, 0.5904], ["N", 1.0, 0.8406, 0.5898], ["N", 0.0016, 0.3347, 0.5897], ["Ga", 0.1685, 0.6683, 0.5475], ["Ga", 0.3342, 0.0004, 0.5478], ["Ga", 0.1673, 0.1659, 0.5483], ["Ga", 0.3339, 0.5004, 0.5479], ["Ga", 0.4995, 0.834, 0.5474], ["Ga", 0.5008, 0.334, 0.5485], ["Ga", 0.6665, 0.6657, 0.5482], ["Ga", 0.8353, 0.0032, 0.5485], ["Ga", 0.6677, 0.1673, 0.5494], ["Ga", 0.8321, 0.5012, 0.5479], ["Ga", 0.9997, 0.8346, 0.5482], ["Ga", 0.9994, 0.3315, 0.5476], ["N", 0.0, 0.5, 0.5342], ["N", 0.1667, 0.8333, 0.5342], ["N", 0.0, 0.0, 0.5342], ["N", 0.1667, 0.3333, 0.5342], ["N", 0.3333, 0.6667, 0.5342], ["N", 0.3333, 0.1667, 0.5342], ["N", 0.5, 0.5, 0.5342], ["N", 0.6667, 0.8333, 0.5342], ["N", 0.5, 0.0, 0.5342], ["N", 0.6667, 0.3333, 0.5342], ["N", 0.8333, 0.6667, 0.5342], ["N", 0.8333, 0.1667, 0.5342], ["Ga", 0.0, 0.5, 0.492], ["Ga", 0.1667, 0.8333, 0.492], ["Ga", 0.0, 0.0, 0.492], ["Ga", 0.1667, 0.3333, 0.492], ["Ga", 0.3333, 0.6667, 0.492], ["Ga", 0.3333, 0.1667, 0.492], ["Ga", 0.5, 0.5, 0.492], ["Ga", 0.6667, 0.8333, 0.492], ["Ga", 0.5, 0.0, 0.492], ["Ga", 0.6667, 0.3333, 0.492], ["Ga", 0.8333, 0.6667, 0.492], ["Ga", 0.8333, 0.1667, 0.492], ["N", 0.1667, 0.6667, 0.4783], ["N", 0.3333, 1.0, 0.4783], ["N", 0.1667, 0.1667, 0.4783], ["N", 0.3333, 0.5, 0.4783], ["N", 0.5, 0.8333, 0.4783], ["N", 0.5, 0.3333, 0.4783], ["N", 0.6667, 0.6667, 0.4783], ["N", 0.8333, 1.0, 0.4783], ["N", 0.6667, 0.1667, 0.4783], ["N", 0.8333, 0.5, 0.4783], ["N", 0.0, 0.8333, 0.4783], ["N", 1.0, 0.3333, 0.4783], ["Ga", 0.1667, 0.6667, 0.4362], ["Ga", 0.3333, 1.0, 0.4362], ["Ga", 0.1667, 0.1667, 0.4362], ["Ga", 0.3333, 0.5, 0.4362], ["Ga", 0.5, 0.8333, 0.4362], ["Ga", 0.5, 0.3333, 0.4362], ["Ga", 0.6667, 0.6667, 0.4362], ["Ga", 0.8333, 1.0, 0.4362], ["Ga", 0.6667, 0.1667, 0.4362], ["Ga", 0.8333, 0.5, 0.4362], ["Ga", 0.0, 0.8333, 0.4362], ["Ga", 1.0, 0.3333, 0.4362], ["N", 0.0, 0.5, 0.4224], ["N", 0.1667, 0.8333, 0.4224], ["N", 0.0, 0.0, 0.4224], ["N", 0.1667, 0.3333, 0.4224], ["N", 0.3333, 0.6667, 0.4224], ["N", 0.3333, 0.1667, 0.4224], ["N", 0.5, 0.5, 0.4224], ["N", 0.6667, 0.8333, 0.4224], ["N", 0.5, 0.0, 0.4224], ["N", 0.6667, 0.3333, 0.4224], ["N", 0.8333, 0.6667, 0.4224], ["N", 0.8333, 0.1667, 0.4224], ["Ga", 0.0, 0.5, 0.3803], ["Ga", 0.1667, 0.8333, 0.3803], ["Ga", 0.0, 0.0, 0.3803], ["Ga", 0.1667, 0.3333, 0.3803], ["Ga", 0.3333, 0.6667, 0.3803], ["Ga", 0.3333, 0.1667, 0.3803], ["Ga", 0.5, 0.5, 0.3803], ["Ga", 0.6667, 0.8333, 0.3803], ["Ga", 0.5, 0.0, 0.3803], ["Ga", 0.6667, 0.3333, 0.3803], ["Ga", 0.8333, 0.6667, 0.3803], ["Ga", 0.8333, 0.1667, 0.3803], ["N", 0.1667, 0.6667, 0.3665], ["N", 0.3333, 1.0, 0.3665], ["N", 0.1667, 0.1667, 0.3665], ["N", 0.3333, 0.5, 0.3665], ["N", 0.5, 0.8333, 0.3665], ["N", 0.5, 0.3333, 0.3665], ["N", 0.6667, 0.6667, 0.3665], ["N", 0.8333, 1.0, 0.3665], ["N", 0.6667, 0.1667, 0.3665], ["N", 0.8333, 0.5, 0.3665], ["N", 0.0, 0.8333, 0.3665], ["N", 1.0, 0.3333, 0.3665], ["H", 0.3333, 1.0, 0.3445], ["H", 0.1667, 0.1667, 0.3445], ["H", 0.3333, 0.5, 0.3445], ["H", 0.5, 0.8333, 0.3445], ["H", 0.6667, 0.6667, 0.3445], ["H", 0.6667, 0.1667, 0.3445], ["H", 0.8333, 0.5, 0.3445], ["H", 0.0, 0.8333, 0.3445], ["H", 1.0, 0.3333, 0.3445], ["Ga", 0.9983, 0.4992, 0.9975], ["Ga", 0.1617, 0.8312, 0.9993], ["Ga", 0.9947, 0.9967, 0.0001], ["Ga", 0.1612, 0.3282, 0.9972], ["Ga", 0.3296, 0.6618, 0.9966], ["Ga", 0.3327, 0.1633, 0.9994], ["Ga", 0.4985, 0.4977, 0.0064], ["Ga", 0.6608, 0.8317, 0.9969], ["Ga", 0.4938, 0.9939, 0.004], ["Ga", 0.6685, 0.3326, 0.0042], ["Ga", 0.8303, 0.6634, 0.0006], ["Ga", 0.8279, 0.1614, 0.9982], ["N", 0.1649, 0.6628, 0.0131], ["N", 0.3267, 0.9974, 0.0152], ["N", 0.1647, 0.1655, 0.0125], ["N", 0.3287, 0.4952, 0.0123], ["N", 0.4941, 0.825, 0.0137], ["N", 0.4984, 0.3313, 0.0149], ["N", 0.6641, 0.6666, 0.0135], ["N", 0.8286, 0.9959, 0.0133], ["N", 0.6633, 0.1611, 0.0153], ["N", 0.8358, 0.5001, 0.0148], ["N", 0.9963, 0.8326, 0.0139], ["N", 0.9981, 0.3312, 0.0124], ["Ga", 0.1663, 0.666, 0.0549], ["Ga", 0.3315, 0.9993, 0.0563], ["Ga", 0.1662, 0.1669, 0.0551], ["Ga", 0.3303, 0.4998, 0.0557], ["Ga", 0.4992, 0.8311, 0.0555], ["Ga", 0.4993, 0.3316, 0.057], ["Ga", 0.6683, 0.6691, 0.0561], ["Ga", 0.8325, 0.9998, 0.0552], ["Ga", 0.6672, 0.1653, 0.0566], ["Ga", 0.8356, 0.501, 0.0562], ["Ga", 0.0005, 0.834, 0.0556], ["Ga", 0.9995, 0.3334, 0.0547], ["N", 0.0, 0.5, 0.0697], ["N", 0.1667, 0.8333, 0.0697], ["N", 0.0, 0.0, 0.0697], ["N", 0.1667, 0.3333, 0.0697], ["N", 0.3333, 0.6667, 0.0697], ["N", 0.3333, 0.1667, 0.0697], ["N", 0.5, 0.5, 0.0697], ["N", 0.6667, 0.8333, 0.0697], ["N", 0.5, 0.0, 0.0697], ["N", 0.6667, 0.3333, 0.0697], ["N", 0.8333, 0.6667, 0.0697], ["N", 0.8333, 0.1667, 0.0697], ["Ga", 0.0, 0.5, 0.1118], ["Ga", 0.1667, 0.8333, 0.1118], ["Ga", 0.0, 0.0, 0.1118], ["Ga", 0.1667, 0.3333, 0.1118], ["Ga", 0.3333, 0.6667, 0.1118], ["Ga", 0.3333, 0.1667, 0.1118], ["Ga", 0.5, 0.5, 0.1118], ["Ga", 0.6667, 0.8333, 0.1118], ["Ga", 0.5, 0.0, 0.1118], ["Ga", 0.6667, 0.3333, 0.1118], ["Ga", 0.8333, 0.6667, 0.1118], ["Ga", 0.8333, 0.1667, 0.1118], ["N", 0.1667, 0.6667, 0.1256], ["N", 0.3333, 1.0, 0.1256], ["N", 0.1667, 0.1667, 0.1256], ["N", 0.3333, 0.5, 0.1256], ["N", 0.5, 0.8333, 0.1256], ["N", 0.5, 0.3333, 0.1256], ["N", 0.6667, 0.6667, 0.1256], ["N", 0.8333, 1.0, 0.1256], ["N", 0.6667, 0.1667, 0.1256], ["N", 0.8333, 0.5, 0.1256], ["N", 0.0, 0.8333, 0.1256], ["N", 1.0, 0.3333, 0.1256], ["Ga", 0.1667, 0.6667, 0.1677], ["Ga", 0.3333, 1.0, 0.1677], ["Ga", 0.1667, 0.1667, 0.1677], ["Ga", 0.3333, 0.5, 0.1677], ["Ga", 0.5, 0.8333, 0.1677], ["Ga", 0.5, 0.3333, 0.1677], ["Ga", 0.6667, 0.6667, 0.1677], ["Ga", 0.8333, 1.0, 0.1677], ["Ga", 0.6667, 0.1667, 0.1677], ["Ga", 0.8333, 0.5, 0.1677], ["Ga", 0.0, 0.8333, 0.1677], ["Ga", 1.0, 0.3333, 0.1677], ["N", 0.0, 0.5, 0.1815], ["N", 0.1667, 0.8333, 0.1815], ["N", 0.0, 0.0, 0.1815], ["N", 0.1667, 0.3333, 0.1815], ["N", 0.3333, 0.6667, 0.1815], ["N", 0.3333, 0.1667, 0.1815], ["N", 0.5, 0.5, 0.1815], ["N", 0.6667, 0.8333, 0.1815], ["N", 0.5, 0.0, 0.1815], ["N", 0.6667, 0.3333, 0.1815], ["N", 0.8333, 0.6667, 0.1815], ["N", 0.8333, 0.1667, 0.1815], ["Ga", 0.0, 0.5, 0.2236], ["Ga", 0.1667, 0.8333, 0.2236], ["Ga", 0.0, 0.0, 0.2236], ["Ga", 0.1667, 0.3333, 0.2236], ["Ga", 0.3333, 0.6667, 0.2236], ["Ga", 0.3333, 0.1667, 0.2236], ["Ga", 0.5, 0.5, 0.2236], ["Ga", 0.6667, 0.8333, 0.2236], ["Ga", 0.5, 0.0, 0.2236], ["Ga", 0.6667, 0.3333, 0.2236], ["Ga", 0.8333, 0.6667, 0.2236], ["Ga", 0.8333, 0.1667, 0.2236], ["N", 0.1667, 0.6667, 0.2374], ["N", 0.3333, 1.0, 0.2374], ["N", 0.1667, 0.1667, 0.2374], ["N", 0.3333, 0.5, 0.2374], ["N", 0.5, 0.8333, 0.2374], ["N", 0.5, 0.3333, 0.2374], ["N", 0.6667, 0.6667, 0.2374], ["N", 0.8333, 1.0, 0.2374], ["N", 0.6667, 0.1667, 0.2374], ["N", 0.8333, 0.5, 0.2374], ["N", 0.0, 0.8333, 0.2374], ["N", 1.0, 0.3333, 0.2374], ["H", 0.3333, 1.0, 0.2593], ["H", 0.1667, 0.1667, 0.2593], ["H", 0.3333, 0.5, 0.2593], ["H", 0.5, 0.8333, 0.2593], ["H", 0.6667, 0.6667, 0.2593], ["H", 0.6667, 0.1667, 0.2593], ["H", 0.8333, 0.5, 0.2593], ["H", 0.0, 0.8333, 0.2593], ["H", 1.0, 0.3333, 0.2593], ["Al", 0.1542, 0.4841, 0.9419], ["Al", 0.0957, 0.6393, 0.8124], ["N", 0.2191, 0.7466, 0.7809], ["O", 0.7504, 0.2928, 0.7027], ["O", 0.0103, 0.2079, 0.8453], ["N", 0.1989, 0.0404, 0.7404], ["O", 0.0914, 0.6856, 0.8979], ["O", 0.8741, 0.4341, 0.8695], ["O", 0.4584, 0.1474, 0.9024], ["O", 0.1563, 0.997, 0.9068], ["Al", 0.0498, 0.5346, 0.8783], ["Zr", 0.1816, 0.1441, 0.9372], ["O", 0.704, 0.7651, 0.85], ["Zr", 0.825, 0.0063, 0.9366], ["O", 0.5092, 0.3625, 0.7525], ["O", 0.5251, 0.049, 0.7989], ["Zr", 0.3486, 0.6195, 0.8374], ["N", 0.3167, 0.6544, 0.9544], ["N", 0.6994, 0.3751, 0.6461], ["O", 0.8853, 0.736, 0.9029], ["O", 0.1724, 0.3389, 0.6427], ["Al", 0.1675, 0.8472, 0.754], ["O", 0.2423, 0.9895, 0.7966], ["O", 0.4243, 0.2202, 0.8543], ["N", 0.3342, 0.301, 0.7977], ["O", 0.3666, 0.6636, 0.6442], ["N", 0.627, 0.6627, 0.7463], ["Zr", 0.6624, 0.3783, 0.7274], ["O", 0.4142, 0.8727, 0.9157], ["O", 0.9965, 0.0176, 0.9592], ["N", 0.9905, 0.4873, 0.9546], ["Al", 0.1492, 0.368, 0.7205], ["N", 0.9524, 0.5484, 0.6797], ["O", 0.0722, 0.0899, 0.7938], ["Zr", 0.5537, 0.7879, 0.7341], ["O", 0.0605, 0.1907, 0.6998], ["N", 0.8445, 0.7085, 0.6462], ["Al", 0.3161, 0.8245, 0.9475], ["O", 0.2643, 0.4724, 0.6938], ["N", 0.6545, 0.4751, 0.8654], ["O", 0.9428, 0.4908, 0.7977], ["O", 0.6758, 0.3212, 0.9652], ["Zr", 0.8277, 0.9957, 0.862], ["O", 0.7074, 0.8852, 0.8998], ["O", 0.1184, 0.4515, 0.9026], ["N", 0.8782, 0.2254, 0.6491], ["O", 0.6641, 0.8486, 0.6392], ["Zr", 0.8359, 0.0221, 0.7798], ["N", 0.8172, 0.162, 0.9577], ["O", 0.3703, 0.8217, 0.8306], ["Al", 0.5937, 0.0878, 0.7626], ["O", 0.9564, 0.1171, 0.8995], ["O", 0.9079, 0.9751, 0.7434], ["O", 0.5886, 0.824, 0.6908], ["Al", 0.6518, 0.107, 0.8267], ["O", 0.699, 0.2854, 0.8293], ["Zr", 0.4588, 0.3875, 0.8331], ["Zr", 0.1401, 0.2985, 0.8086], ["N", 0.9481, 0.8604, 0.6999], ["Zr", 0.8094, 0.4973, 0.8308], ["Al", 0.9878, 0.5542, 0.7196], ["Al", 0.2413, 0.1326, 0.7767], ["O", 0.7156, 0.277, 0.9159], ["O", 0.4381, 0.0232, 0.7438], ["Al", 0.0492, 0.0361, 0.7196], ["O", 0.6645, 0.53, 0.8102], ["O", 0.4677, 0.2337, 0.7028], ["O", 0.1412, 0.5725, 0.8451], ["Al", 0.3151, 0.4926, 0.659], ["Zr", 0.504, 0.3299, 0.6651], ["N", 0.0532, 0.4551, 0.7407], ["Zr", 0.6444, 0.2748, 0.8757], ["Zr", 0.8377, 0.7544, 0.746], ["N", 0.6561, 0.9645, 0.7587], ["N", 0.3527, 0.1786, 0.9589], ["O", 0.8308, 0.6514, 0.962], ["Zr", 0.5184, 0.1594, 0.9425], ["O", 0.9503, 0.2409, 0.7848], ["N", 0.1726, 0.8378, 0.6424], ["Al", 0.8233, 0.3333, 0.6687], ["Al", 0.3359, 0.9862, 0.6549], ["O", 0.8444, 0.5601, 0.7373], ["O", 0.1218, 0.7355, 0.7226], ["Zr", 0.0122, 0.8843, 0.8089], ["Al", 0.3538, 0.0736, 0.7192], ["Al", 0.3484, 0.9093, 0.8007], ["O", 0.1678, 0.3361, 0.9558], ["N", 0.6158, 0.068, 0.8651], ["Al", 0.5149, 0.8262, 0.6576], ["O", 0.4583, 0.4741, 0.6448], ["N", 0.6565, 0.8366, 0.9567], ["Al", 0.823, 0.3224, 0.9464], ["O", 0.2861, 0.9532, 0.6908], ["O", 0.2338, 0.339, 0.7492], ["Zr", 0.0566, 0.8321, 0.8751], ["N", 0.2873, 0.4094, 0.8477], ["O", 0.4285, 0.7154, 0.8753], ["N", 0.9995, 0.7138, 0.8343], ["N", 0.8166, 0.8284, 0.7931], ["Zr", 0.984, 0.6766, 0.938], ["O", 0.7261, 0.2698, 0.7609], ["O", 0.369, 0.6315, 0.7479], ["O", 0.2623, 0.2466, 0.8979], ["Zr", 0.0735, 0.7784, 0.6801], ["Al", 0.3087, 0.1163, 0.8827], ["Zr", 0.6894, 0.6489, 0.886], ["Al", 0.6737, 0.6969, 0.8138], ["Zr", 0.5118, 0.743, 0.9248], ["O", 0.5345, 0.5855, 0.9137], ["Al", 0.7929, 0.5468, 0.6662], ["O", 0.7593, 0.0298, 0.8228], ["O", 0.4896, 0.6124, 0.8089], ["Zr", 0.1316, 0.2983, 0.8792], ["Zr", 0.4254, 0.9048, 0.8723], ["Zr", 0.8204, 0.8535, 0.6665], ["O", 0.6604, 0.5003, 0.692], ["Al", 0.21, 0.59, 0.7636], ["O", 0.982, 0.9463, 0.8525], ["O", 0.2664, 0.9512, 0.8648], ["N", 0.3743, 0.1578, 0.6428], ["O", 0.4784, 0.9569, 0.6443], ["Al", 0.0224, 0.2009, 0.6615], ["O", 0.4597, 0.9795, 0.9647], ["O", 0.0048, 0.789, 0.7707], ["N", 0.155, 0.8168, 0.9588], ["Al", 0.9094, 0.3629, 0.7698], ["O", 0.2126, 0.5033, 0.7965], ["O", 0.9784, 0.0299, 0.6456], ["Zr", 0.4289, 0.4754, 0.7647]]}, "definitions": "The barrier for holes is the channel's valence edge less the insulator's, and that for electrons is the insulator's conduction edge less the channel's. By our own rule, the glass's valence edge passes over one filled level for every 20 anions, which in oxides usually puts it 0.2 to 0.7 eV under the highest, and with nitrogen can put it further. Its conduction edge passes over up to as many empty levels that are spread over fewer than ten atoms.", "run_times": ["r²SCAN and HSE06 on the channel's crystal (4 atoms): 11 s on 16 vCPUs (Intel Xeon).", "melt, quench and vibrations of the glass with PET-MAD, 6 runs (111 atoms): 904 to 1,406 s each on 4 vCPUs (Intel Xeon).", "r²SCAN relaxation of the glass in the DFT code, 6 runs (111 atoms): 122 to 848 s each on 16 vCPUs (AMD EPYC, Intel Xeon).", "levels of the glass in the DFT code, once with HSE06 and twice with dielectric-dependent PBE0, 6 runs (111 atoms): 263 to 396 s each on 16 vCPUs (AMD EPYC, Intel Xeon).", "melt and quench of the insulator on the channel with PET-MAD, 10 runs (297 atoms): 745 to 3,485 s each on 16 vCPUs (AMD EPYC, Intel Xeon).", "r²SCAN relaxation of the stack in the DFT code, 10 runs (387 atoms): 355 to 824 s each on 16 vCPUs (AMD EPYC, Intel Xeon)."]}